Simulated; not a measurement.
{"formula": "ZnNiScO4", "space_group": "C2/c", "property": "relaxed structure and formation energy", "method": {"name": "r²SCAN+U (U = 2.4 eV on Ni)", "program": "dft", "known_error": "On oxides and halides with a U in our tests, it missed measured formation enthalpies by 0.03 eV per atom and volumes by 1% on average. Its competing phases and elements may have used one too. Put on one zero, their energies agreed within 0.13 meV per atom in nine of ten, but about one magnetic run in fifty ended in another state."}, "notes": ["A learned potential took the relaxation's first steps, and DFT finished it. No distortion of lower symmetry was looked for, except any that an order of spins or orbitals brings, so the crystal may be unstable against one.", "The hull is built from a list of measured and predicted phases of these elements, in the same method. Most of those were relaxed by a learned potential and then loosely by DFT, which in a few left the potential's cell as it was.", "The energies of the metals with a U, and of O₂, F₂ and Cl₂, each have a shift that is fitted to measured formation enthalpies.", "A label such as O1 counts that element's sites, in the structure's order.", "Our list of phases has no other structure of this formula, so none was compared.", "In our tests on oxides, the gap in r²SCAN with a U missed measured ones by 0.5 eV on average, and was about as often too wide as too narrow.", "r²SCAN+U can choose the wrong magnetic order, or give one to a crystal that really has none.", "With a U, an order of the d orbitals can distort a crystal far more than it really does."], "caution": "Some of these results are doubtful; see the notes after them.", "structure": {"cell": {"a": 8.385, "b": 8.226, "c": 6.03, "beta": 133.01}, "sites": [["Zn", "4e", 0, 0.3657, 0.25], ["Ni", "4a", 0, 0, 0], ["Sc", "4c", 0.25, 0.25, 0], ["O", "8f", 0.0088, 0.2316, 0.5258], ["O", "8f", 0.2268, 0.0018, 0.4919]], "relaxed_in": "r²SCAN+U (U = 2.4 eV on Ni)", "before_relaxation": {"source": "a calculated one from the Alexandria database", "space_group": "Imma", "cell": {"a": 6.093, "b": 6.233, "c": 8.31}, "sites": [["Zn", "4e", 0, 0.25, 0.618], ["Ni", "4c", 0.25, 0.25, 0.25], ["Sc", "4a", 0, 0, 0], ["O", "8h", 0, 0.0232, 0.2514], ["O", "8i", 0.2312, 0.25, 0.0162]]}}, "values": {"formation_energy_eV_per_atom": -2.21, "energy_above_hull_meV_per_atom": 55, "band_gap_eV": 0.61, "gap_is_direct": false, "least_direct_gap_eV": 0.8, "density_g_per_cm3": 5.09, "volume_Å3_per_atom": 10.86, "magnetic_order": "antiferromagnetic", "kind_of_order_is_decided_in_this_method": false, "net_moment_μB_per_formula_unit": 0.0, "dimensions_of_bonding": 3, "is_polar": false, "nearest_neighbours_Å": {"Ni–O": 1.91, "Zn–O": 1.95, "Sc–O": 2.07}, "neighbours": {"Zn": "4 O (2 at 1.95 and 2 at 2.00 Å) [ZnO₄ tetrahedron, angles 107 to 114°]", "Ni": "6 O (2 at 1.91, 2 at 1.94 and 2 at 2.17 Å) [NiO₆ octahedron, uneven bonds, angles 86 to 94°]", "Sc": "6 O (2 at 2.07, 2 at 2.08 and 2 at 2.10 Å) [ScO₆ octahedron, angles 81 to 99°]", "O1": "1 Ni at 1.91 Å, 1 Zn at 1.95 Å and 2 Sc at 2.07 and 2.10 Å", "O2": "2 Ni at 1.94 and 2.17 Å, 1 Zn at 2.00 Å and 1 Sc at 2.08 Å"}, "shortest_distances_of_other_pairs_Å": {"Ni–Sc": 2.94, "Ni–Ni": 3.02, "Sc–Sc": 3.07, "Zn–Ni": 3.37, "Zn–Sc": 3.45, "Zn–Zn": 3.61}, "lowest_mixture_of_other_formulas": [{"formula": "ZnNi2O4", "space_group": "I4_1/a", "share_of_atoms": 0.5, "formation_energy_eV_per_atom": -1.222, "structure_is_from": "the Materials Project"}, {"formula": "Sc2O3", "space_group": "Ia-3", "share_of_atoms": 0.357, "formation_energy_eV_per_atom": -3.946, "structure_is_from": "the Materials Project"}, {"formula": "ZnO", "space_group": "P6_3mc", "share_of_atoms": 0.143, "formation_energy_eV_per_atom": -1.71, "structure_is_from": "the Materials Project"}], "energy_above_that_mixture_meV_per_atom": 55}, "notes_on_the_results": {"notes": ["The crystal's relaxation began in space group Imma with 14 atoms in the primitive cell, and didn't keep that symmetry.", "Through its 4 O, Zn shares corners with 6 Ni and 6 Sc. Through its 6 O, Ni shares edges with 2 Ni and 4 Sc, and corners with 6 Zn. Through its 6 O, Sc shares edges with 4 Ni and 2 Sc, and corners with 6 Zn.", "The formation energy is relative to hcp Zn, Ni's fitted energy, hcp Sc (ferromagnetic in r²SCAN, unlike the real metal; the moments lower that metal by about 40 meV per Sc atom) and O₂'s fitted energy.", "The magnetic order is undecided, since the lowest states are too close to rank with confidence.", "The gap depends on the order: in r²SCAN+U and on the same k-points, another state, with a net moment of 1.0 μB per formula unit, has a gap that is 0.20 eV narrower.", "Occupations of the d shells' natural orbitals, out of 1 for each spin, with U = 2.4 eV on Ni: Ni, majority 1.00 × 3, 0.99, 0.63 and minority 1.00 × 2, 0.99, 0.34, 0.22.", "The electrons with a U may settle in several states, and this is the lowest that a search found in this cell. The orbitals with a U have less symmetry than the starting structure, and the atoms were free to follow.", "The band gap is indirect, from Γ to a point near k = (0.98, 0.01, −0.74). The least direct gap lies at a point near k = (0.01, 0.97, 0.23). Here k is in the reciprocal axes of the conventional cell."]}, "run_times": {"relaxation_and_ground_state": ["The learned potential PET-OMat, first guess at the structure, which DFT may not use (14 atoms): 8 s on 4 vCPUs (Intel Xeon).", "r²SCAN+U single point, 13 runs (14 atoms): from 12 s (192 k-points, light settings) to 29 s (60 k-points, spin-polarised) on 4 vCPUs (AMD EPYC), summing to 4.4 min.", "r²SCAN+U single point, 26 runs (spin-polarised): from 11 s (14 atoms, 5×5×5 k-mesh, light settings) to 69 s (56 atoms, 48 k-points, light settings) on 16 vCPUs (AMD EPYC), summing to 13 min.", "r²SCAN+U search for the lowest filling of the orbitals, 4 runs (spin-polarised, light settings): from 27 s (14 atoms, 16 k-points) to 43 s (28 atoms, 8 k-points) on 4 vCPUs (AMD EPYC), summing to 2.5 min.", "r²SCAN+U relaxation, 8 runs (spin-polarised): from 15 s (14 atoms, 245 k-points, 2 steps) to 4.8 min (28 atoms, 288 k-points, 5 steps) on 16 vCPUs (AMD EPYC), summing to 11 min.", "r²SCAN+U single point with band energies, 3 runs (14 atoms, 245 k-points, spin-polarised): from 38 s (bands at 37 k-points) to 74 s (bands at 423 k-points) on 16 vCPUs (AMD EPYC), summing to 2.6 min.", "Together these used 7.4 vCPU-hours."]}}